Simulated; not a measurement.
{"formula": "SrLaRh2O6", "space_group": "Imm2", "property": "band gap", "method": {"name": "HSE06, without phonons or spin–orbit coupling", "program": "The DFT code, with its own PAW data", "known_error": "We have no test on such magnets, and in our tests on 44 magnetic insulators of 3d metals HSE06 missed the measured gap by 0.7 eV on average."}, "notes": ["In our tests on eight semiconductors of Ru or Ir, HSE06's gaps were 0.3 eV wider than measured on average, and r²SCAN's were the nearer in six.", "An atomic sphere holds only a third to three quarters of a 4d or 5d ion's spin.", "The remaining notes are on the crystal's structure and ground state.", "Without a U, r²SCAN can turn an insulating oxide or halide with moments into a metal.", "r²SCAN can give a metal moments that are too large, or that the real one lacks, and can choose the wrong order."], "caution": "Some of these results are doubtful; see the notes after them.", "values": {"band_gap_eV": 0.37, "gap_type": null, "least_direct_gap_eV": null, "sizes_of_the_largest_moments_within_atomic_spheres_μB": {"Rh": 0.55}}, "structure": {"cell": {"a": 5.484, "b": 7.926, "c": 5.652}, "sites": [["Sr", "2a", 0, 0, 0], ["La", "2b", 0, 0.5, 0.0157], ["Rh", "4d", 0, 0.2498, 0.5075], ["O", "2a", 0, 0, 0.4228], ["O", "2b", 0, 0.5, 0.5991], ["O", "8e", 0.2454, 0.3026, 0.2518]], "relaxed_in": "r²SCAN", "starting_structure": "a calculated one, made by putting other elements into a structure from the Materials Project or the Crystallography Open Database and relaxing it with the learned potential PET-OMat"}, "ground_state": {"method": "r²SCAN", "program": "dft", "energy_above_hull_meV_per_atom": 15, "band_gap_eV": 0.0, "magnetic_order": "ferromagnetic", "kind_of_order_is_decided_in_this_method": false}, "notes_on_the_results": {"notes": ["By itself the majority spin has a gap of 1.76 eV, and the minority spin one of 0.37.", "The band edges were sought over the whole zone, but the least direct gap wasn't.", "HSE06's state is the lowest that the DFT code found in a search among other orbitals, spin states and valences, in the ground state's cell and magnetic order.", "It lies 5.2 meV per atom below the state that HSE06 reaches without a search, which has no gap.", "Atoms of Rh whose moments are alike in size in r²SCAN, at about 0.28 μB, have from 0.09 to 0.54 μB in it.", "Its electrons have less symmetry than the structure, which wasn't relaxed in that state.", "A distortion would probably widen the gap.", "The search can miss a lower state, and doesn't try orders of the charges or orbitals that need a larger cell.", "The gap is from a k-mesh of 125 points, and is 2% wider on one of 343.", "HSE06 can hold up moments and open a false gap in a compound of a 4d or 5d metal that is really a metal, as many ruthenates and molybdates are.", "The remaining notes are on the crystal's structure and ground state.", "The crystal's relaxation began in space group R32 with 10 atoms in the primitive cell, and didn't keep that symmetry.", "Another structure of this formula, one built by analogy with a form of SrPrMn₂O₆, in space group Pmn2_1, lies 14 meV per atom below the crystal.", "The magnetic order is undecided, since the lowest states are too close to rank with confidence."]}, "run_times": {"this_property": ["HSE06 single point (10 atoms, 5×5×5 k-mesh, spin-polarised): 2.9 min on 16 vCPUs (Intel Xeon).", "HSE06 search for a lower state of the electrons (10 atoms, 5×5×5 k-mesh, spin-polarised): 19 min on 16 vCPUs (Intel Xeon).", "HSE06 single point with a search for the band edges (10 atoms, 5×5×5 k-mesh, spin-polarised): 2.9 min on 16 vCPUs (Intel Xeon).", "HSE06 single point with a search for the band edges, on a denser k-mesh (10 atoms, 7×7×7 k-mesh, spin-polarised): 8.3 min on 16 vCPUs (Intel Xeon).", "Together these used 8.8 vCPU-hours."]}}